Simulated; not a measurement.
{"formula": "YAu2Zn4", "space_group": "Cmmm", "property": "electric field gradients and quadrupole couplings", "method": {"name": "r²SCAN", "program": "dft", "known_error": "These runs use's own PAW data, which differ from the ground state's."}, "notes": ["The gradients are for atoms at rest. Vzz is the tensor's principal value of largest size. A coupling is the size of eQVzz/h, for the isotope's tabulated quadrupole moment Q (Stone, IAEA, INDC(NDS)-0833, 2021). A site's number counts its element's sites in the structure's order.", "Spin–orbit coupling is left out, which can move the gradients at and beside Au. In our tests it moved some heavy elements' by next to nothing, and Bi's in Bi₂Se₃ by over half."], "caution": "Some of these results are doubtful; see the notes after them.", "values": {"sites": {"Y": {"Vzz_1e21_V_per_m2": 6.72, "asymmetry": 0.08}, "Au": {"Vzz_1e21_V_per_m2": -16.3, "asymmetry": 0.14, "Vzz_axis": "along b (towards a neighbouring Au)", "isotope": "197Au", "quadrupole_coupling_size_MHz": 216, "highest_NQR_line_MHz": 108}, "Zn1": {"Vzz_1e21_V_per_m2": -2.87, "asymmetry": 0.73, "isotope": "67Zn", "quadrupole_coupling_size_MHz": 8.46, "highest_NQR_line_MHz": 2.34}, "Zn2": {"Vzz_1e21_V_per_m2": 2.33, "asymmetry": 0.08, "isotope": "67Zn", "quadrupole_coupling_size_MHz": 6.88, "highest_NQR_line_MHz": 2.06}}}, "structure": {"cell": {"a": 3.923, "b": 16.551, "c": 3.835}, "sites": [["Y", "2a", 0, 0, 0], ["Au", "4j", 0, 0.4164, 0.5], ["Zn", "4i", 0, 0.3063, 0], ["Zn", "4j", 0, 0.1901, 0.5]], "relaxed_in": "r²SCAN", "starting_structure": "a calculated one from the Alexandria database"}, "ground_state": {"method": "r²SCAN", "program": "dft", "energy_above_hull_meV_per_atom": 48, "magnetic_order": "none"}, "notes_on_the_results": {"notes": ["By Löwdin's projections in the DFT code, Au's d orbitals hold 9.68 electrons, and dxy + dx²−y² − (dxz + dyz)/2 − dz² is +0.01, with z along the axis of Vzz. These counts move charge from anions to cations, so they compare only between sites with like neighbours, and to about 0.03 electron. A positive imbalance makes Vzz more positive, but uneven p orbitals, which aren't counted, often outweigh it.", "The gradient at Au is less sure than the known error says. Those of linear gold(I) were 11 to 38% too small, and those of square-planar gold(III) up to 1.9 mm/s off, most of all where the measured one is near zero.", "At Y, Zn1 and Zn2, a coarser mesh of k-points may change the gradient by up to a quarter, or by 0.04 × 10²¹ V/m² where it is small."]}, "run_times": {"this_property": ["r²SCAN single point with electric field gradients (7 atoms, 3,264 k-points): 60 s on 4 vCPUs (Intel Xeon).", "r²SCAN single point with electric field gradients on a coarser k-mesh as a check (7 atoms, 1,408 k-points): 53 s on 4 vCPUs (Intel Xeon).", "r²SCAN single point (7 atoms, 720 k-points): 46 s on 4 vCPUs (Intel Xeon).", "Together these used 11 vCPU-minutes."]}}